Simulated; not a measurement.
{"formula": "NiIrCuGa", "space_group": "Pmmm", "property": "Mössbauer parameters", "of": {"nucleus": "193Ir"}, "method": {"name": "r²SCAN", "program": "dft", "known_error": "These runs use's own PAW data, which differ from the ground state's."}, "notes": ["Spin–orbit coupling is left out, which can move the gradients at and beside Ir. In our tests it moved some heavy elements' by next to nothing, and Bi's in Bi₂Se₃ by over half."], "structure": {"cell": {"a": 3.493, "b": 3.756, "c": 3.804}, "sites": [["Ni", "1a", 0, 0, 0], ["Ir", "1g", 0, 0.5, 0.5], ["Cu", "1f", 0.5, 0.5, 0], ["Ga", "1d", 0.5, 0, 0.5]], "relaxed_in": "r²SCAN", "starting_structure": "a calculated one from the Alexandria database"}, "values": {"sites": {"Ir": {"isomer_shift_mm_per_s": -0.36, "quadrupole_splitting_mm_per_s": -2.78, "Vzz_1e21_V_per_m2": -17.4, "asymmetry": 0.46, "Vzz_axis": "along c"}}}, "ground_state": {"method": "r²SCAN", "program": "dft", "energy_above_hull_meV_per_atom": 48, "magnetic_order": "none"}, "notes_on_the_results": {"notes": ["The parameters are for atoms at rest. Velocities are for the γ ray of 73 keV. The splitting has the sign of eQVzz, for the ground level's tabulated quadrupole moment Q of +751 mb (Stone, IAEA, INDC(NDS)-0833, 2021).", "By Löwdin's projections in the DFT code, Ir's d orbitals hold 8.20 electrons, and dxy + dx²−y² − (dxz + dyz)/2 − dz² is −0.08, with z along the axis of Vzz. These counts move charge from anions to cations, so they compare only between sites with like neighbours, and to about 0.03 electron. A positive imbalance makes Vzz more positive, but uneven p orbitals, which aren't counted, often outweigh it.", "The isomer shift is against Ir metal, from the density at the nucleus by a straight line that is fitted to the measured shifts of 7 sites. So few sites make the known error itself unsure, and five of them are complex ions, which we calculated in salts of our own choice."]}, "run_times": {"this_property": ["r²SCAN single point with electric field gradients (4 atoms, 19,404 k-points): 3.0 min on 4 vCPUs (Intel Xeon).", "r²SCAN single point with electric field gradients on a coarser k-mesh as a check (4 atoms, 7,650 k-points): 63 s on 4 vCPUs (Intel Xeon).", "r²SCAN single point (4 atoms, 4,200 k-points): 71 s on 4 vCPUs (Intel Xeon).", "Together these used 21 vCPU-minutes."]}}